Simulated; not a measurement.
{"reaction": "Co(C2Me2)(CO)2(NO) → Co(CO)2(NO) + butyne", "what": "Loss of C2Me2 from (2-butyne)dicarbonyl(nitrosyl)cobalt as a neutral molecule, in the gas", "ligands": {"C2Me2": "2-butyne", "CO": "carbonyl", "NO": "nitrosyl"}, "about": "Each species is calculated as one uncharged molecule in vacuum, in its lowest form found, whatever its form in a real solid, liquid or vapour. Molecules are chosen to fill series, and some have never been made.", "series": ["Loss of L from Co(CO)2(NO)L as a neutral molecule, in the gas"], "method": {"program": "The DFT code, in Gaussian basis sets, with all electrons and scalar relativity (X2C).", "structures": "Shapes, conformers and spins were searched with the learned potential OrbMol-v2. The lowest few of each spin were then relaxed in PBE0-D3(BJ), which also gave the harmonic vibrations. That used x2c-TZVPPall on C and H, and the energies' basis on other atoms.", "energies": "Single points on those structures, each with a search for lower electronic states, in x2c-TZVPPall (quadruple zeta from K on) with added diffuse functions, and with no counterpoise correction. Open shells are unrestricted, and so is a singlet where that lowers it. Each species has the spin that is lowest in ωB97M-V, which is the main method. ωB97M(2) is a double hybrid. Its second-order term can fail badly for a partly filled d shell, above all in the first row.", "thermal_terms": "An ideal gas at 1 bar, of rigid rotors with PBE0-D3(BJ)'s unscaled harmonic vibrations. The entropy of modes under about 100 cm⁻¹ is damped by Grimme's formula. Only one conformer counts, so entropies and free energies of floppy molecules are rough. All the methods share these terms, and the spin–orbit shift.", "charges_and_bond_orders": "Intrinsic charges and spin populations come from the DFT code's own form of intrinsic atomic orbitals, and bond orders are Wiberg–Mayer indices in similar orbitals.", "spin_orbit_coupling": "Only degenerate radicals' first-order lowering is counted, from their PBE0 orbitals, or for a free atom from the DFT code's built-in PBE atom."}, "check_against_measurements": "On 25 measured binding enthalpies of neutral ligands (mostly CO on transition metals, and amines and ethers on group 13), ωB97M-V is off by a mean of 13 kJ/mol (12%), and misses the marks that were set beforehand. Its changes between like molecules are 52% off, and 23 of the 27 clear ones have the right sign. The other methods' mean errors are PBE0-D3(BJ) 14% (a miss), r²SCAN-D4 17% (a miss), ωB97M(2) 27% (a miss), CCSD(T) 9.9% on 18. CCSD(T)'s leaves out 2 cases with a free Cu atom or opposed spins, withheld by a rule made after this check showed that such values can be far off.", "check_of_the_search": "Of 139 random reactions that were searched again, with 2.5 times the effort and other random starts, 0 of 263 species and 2 of 32 saddles came out over 4 kJ/mol lower. The largest fall in a barrier was 41 kJ/mol (13%). The reaction enthalpies moved by a mean of 0.1 kJ/mol (0.04%). That leaves out 1 whose repeat hadn't ended.", "doubts": ["Some of these results are doubtful; see the notes after them."], "products_less_reactants": {"enthalpy_at_298_K_kJ_per_mol": {"ωB97M-V": 78.8, "PBE0-D3(BJ)": 91.8, "r²SCAN-D4": 126.2, "ωB97M(2)": 177.2}, "agreement": "The 4 values agree on its sign. They span 98 kJ/mol, or 125% of ωB97M-V's.", "no_value": {"CCSD(T)": "A species has opposed spins, which this run wasn't set up to hold."}, "its_parts_kJ_per_mol": {"ωB97M-V electronic energy": 84.4, "spin–orbit shift": 0.0, "PBE0-D3(BJ) zero-point energy": -6.2, "heating to 298 K": 0.5}, "PBE0-D3(BJ)_entropy_at_298_K_J_per_mol_K": 166, "ωB97M-V_Gibbs_energy_at_1_bar_kJ_per_mol": {"298 K": 29, "500 K": -6, "700 K": -39}, "D3(BJ)_dispersion's_part_of_PBE0's_value_kJ_per_mol": 18.5}, "the_broken_bond_in_PBE0-D3(BJ)": {"ligand": "C2Me2", "binds": "by 2 of its 2 possible donor atoms", "distances_Å": {"Co–C": [2.127, 2.129]}, "sum_of_those_bonds'_orders": 0.46, "ligand's_intrinsic_charge_e": -0.09, "ligand's_Bader_charge_e": 0.0, "electronic_energy_to_part_the_unrelaxed_fragments_kJ_per_mol": 146, "their_relaxation_afterwards_kJ_per_mol": {"the rest": -18, "the ligand": -31}}, "ceilings_on_the_rate": {"method": "A rough ceiling, as no path was searched: the equilibrium constant, times the rate at which the two products would rejoin if every collision of hard spheres 5 Å across did so, and at most kT/h. A barrier to rejoining, a change of spin or the need to line up makes the real rate lower, perhaps by powers of ten. It's the forward rate alone, in the high-pressure limit, so a small molecule at a reactor's pressure can be far slower, and a surface far faster. The rates aren't checked against measurements, and an error of 10 kJ/mol changes one 8-fold at 300 °C. The methods share their entropies, whose error can be tenfold too, and isn't in the spread.", "200 °C": {"log10_of_the_rate_per_s": {"ωB97M-V": 9.9, "PBE0-D3(BJ)": 8.5, "r²SCAN-D4": 4.7, "ωB97M(2)": -1.0}, "spread_across_methods_in_powers_of_ten": 10.9, "in_ωB97M-V": {"set_by": "the products' parting", "ΔH_kJ_per_mol": 77, "log10_of_the_prefactor_of_exp(−ΔH/RT)_per_s": 18.3}}, "300 °C": {"log10_of_the_rate_per_s": {"ωB97M-V": 11.4, "PBE0-D3(BJ)": 10.2, "r²SCAN-D4": 7.1, "ωB97M(2)": 2.4}, "spread_across_methods_in_powers_of_ten": 9.0, "in_ωB97M-V": {"set_by": "the products' parting", "ΔH_kJ_per_mol": 75, "log10_of_the_prefactor_of_exp(−ΔH/RT)_per_s": 18.2}}, "400 °C": {"log10_of_the_rate_per_s": {"ωB97M-V": 12.4, "PBE0-D3(BJ)": 11.4, "r²SCAN-D4": 8.7, "ωB97M(2)": 4.8}, "spread_across_methods_in_powers_of_ten": 7.6, "in_ωB97M-V": {"set_by": "the products' parting", "ΔH_kJ_per_mol": 73, "log10_of_the_prefactor_of_exp(−ΔH/RT)_per_s": 18.1}}}, "species": [{"species": "Co(C2Me2)(CO)2(NO)", "name": "(2-butyne)dicarbonyl(nitrosyl)cobalt", "formula": "C6H6CoNO3", "spin": "singlet", "⟨S²⟩_in_ωB97M-V": 0.756, "starts_relaxed": {"by the learned potential": 24, "by DFT, until clearly higher": 2}, "in_PBE0-D3(BJ)": {"bonds_to_the_centre": [{"ligand": "C2Me2", "count": 1, "binds": "by 2 of its 2 possible donor atoms", "distances_Å": {"Co–C": [2.127, 2.129]}, "sum_of_those_bonds'_orders": 0.46, "ligand's_intrinsic_charge_e": -0.09}, {"ligand": "CO", "count": 2, "distances_Å": {"Co–C": 1.782}, "bond_order": 0.74, "relaxed_force_constant_N_per_m": 245, "ligand's_intrinsic_charge_e": -0.18}, {"ligand": "NO", "count": 1, "distances_Å": {"Co–N": 1.686}, "bond_order": 0.95, "relaxed_force_constant_N_per_m": 250, "ligand's_intrinsic_charge_e": -0.31}], "angles_degrees": {"C–Co–C": [102], "C–Co–C2Me2": [106], "C–Co–N": [113], "C2Me2–Co–N": [116]}, "centre's_charge_e": {"intrinsic": 0.77, "Bader": 0.72}, "centre's_intrinsic_spin_population": 1.06, "dipole_moment_D": 3.38, "highest_filled_level_eV": -6.3, "orbital_gap_eV": 4.79, "zero_point_energy_kJ_per_mol": 288.6, "entropy_at_298_K_J_per_mol_K": 491, "strongest_harmonic_infrared_bands_[cm⁻¹,km/mol]": [[410, 44], [1046, 55], [1868, 1157], [2100, 964], [2143, 589]], "atoms_Å": "Co 0.000 0.000 0.000; C 1.332 -1.759 -2.314; C 1.447 -0.590 -1.446; C 1.885 0.417 -0.891; C 2.759 1.523 -0.508; H 0.496 -1.652 -3.007; H 1.161 -2.664 -1.729; H 2.248 -1.889 -2.895; H 2.295 2.485 -0.730; H 2.972 1.499 0.562; H 3.704 1.462 -1.052; C -1.349 -0.545 -1.029; O -2.230 -0.882 -1.666; C -0.371 1.731 0.201; O -0.635 2.829 0.343; N 0.095 -0.828 1.465; O -0.130 -1.287 2.506"}}, {"species": "Co(CO)2(NO)", "name": "dicarbonyl(nitrosyl)cobalt", "formula": "C2CoNO3", "spin": "singlet", "⟨S²⟩_in_ωB97M-V": 1.048, "starts_relaxed": {"by the learned potential": 16, "by DFT, until clearly higher": 6}, "in_PBE0-D3(BJ)": {"bonds_to_the_centre": [{"ligand": "CO", "count": 2, "distances_Å": {"Co–C": 1.808}, "bond_order": 0.74, "relaxed_force_constant_N_per_m": 226, "ligand's_intrinsic_charge_e": -0.16}, {"ligand": "NO", "count": 1, "distances_Å": {"Co–N": 1.682}, "bond_order": 0.94, "relaxed_force_constant_N_per_m": 304, "ligand's_intrinsic_charge_e": -0.35}], "angles_degrees": {"C–Co–C": [108], "C–Co–N": [121]}, "centre's_charge_e": {"intrinsic": 0.67, "Bader": 0.75}, "centre's_intrinsic_spin_population": 1.34, "dipole_moment_D": 1.57, "highest_filled_level_eV": -6.55, "orbital_gap_eV": 3.68, "zero_point_energy_kJ_per_mol": 61.1, "entropy_at_298_K_J_per_mol_K": 370, "strongest_harmonic_infrared_bands_[cm⁻¹,km/mol]": [[396, 42], [469, 74], [1877, 1024], [2114, 1407], [2177, 461]], "atoms_Å": "Co 0.000 0.000 0.000; C -0.309 1.130 -1.377; O -0.464 1.918 -2.178; C 1.664 -0.680 -0.195; O 2.744 -1.023 -0.256; N -0.623 0.320 1.529; O -0.992 0.613 2.592"}}, {"species": "butyne", "name": "2-butyne", "formula": "C4H6", "smiles": "CC#CC", "spin": "singlet"}], "notes_on_the_results": {"doubts": ["Without the double hybrid the functionals' values of the reaction energy still span 47 kJ/mol, and no CCSD(T) decides between them.", "The reaction energy by ωB97M(2) lies 51 kJ/mol outside the range of ωB97M-V, PBE0-D3(BJ) and r²SCAN-D4. Either side may be wrong, as where one determinant describes a species badly.", "In ωB97M-V, Co(C2Me2)(CO)2(NO) is a mixture of spins (⟨S²⟩ is 0.76, against 0.00 for a pure singlet), and its energy isn't corrected for that.", "The DFT code warned of Co(C2Me2)(CO)2(NO) in r²SCAN-D4 (changed spin), so that method's value is less sure.", "In ωB97M-V, Co(CO)2(NO) is a mixture of spins (⟨S²⟩ is 1.05, against 0.00 for a pure singlet), and its energy isn't corrected for that.", "The DFT code warned of Co(CO)2(NO) in r²SCAN-D4 (changed spin), so that method's value is less sure."]}, "run_times": ["search over shapes, conformers and spins, with the learned potential OrbMol-v2, 3 runs (7 to 17 atoms): 20 to 238 s each on 4 vCPUs (AMD EPYC).", "PBE0-D3(BJ) relaxations and vibrations, in the DFT code (17 atoms): 1,257 s on 8 vCPUs (AMD EPYC).", "single points in four functionals, with PBE0's charges and bond orders, in the DFT code (17 atoms): 489 s on 8 vCPUs (AMD EPYC).", "PBE0-D3(BJ) relaxations and vibrations, in the DFT code, 2 runs (7 to 10 atoms): 13 to 2,019 s each on 4 vCPUs (AMD EPYC).", "single points in four functionals, with PBE0's charges and bond orders, in the DFT code, 2 runs (7 to 10 atoms): 22 to 264 s each on 4 vCPUs (AMD EPYC).", "CCSD(T) in a triple-zeta basis, and MP2 in a quadruple-zeta one, in the DFT code, 2 runs (17 atoms): 1,389 to 2,281 s each on 32 vCPUs (AMD EPYC).", "CCSD(T) in a triple-zeta basis, and MP2 in a quadruple-zeta one, in the DFT code, 3 runs (7 to 10 atoms): 13 to 324 s each on 8 vCPUs (AMD EPYC).", "PBE0-D3(BJ) single points of the two unrelaxed fragments, in the DFT code (7 atoms): 59 s on 4 vCPUs (AMD EPYC)."]}